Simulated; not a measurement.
{"formula": "BaAlSn", "space_group": "Pnma", "property": "electric field gradients and quadrupole couplings", "method": {"name": "r²SCAN", "program": "dft", "known_error": "In our tests on 74 crystals, 83 quadrupole couplings of various elements lay typically 10% from the measured ones, and within 25% four times in five, though small ones can be far off."}, "notes": ["The gradients are for atoms at rest. Vzz is the tensor's principal value of largest size. A coupling is the size of eQVzz/h, for the isotope's tabulated quadrupole moment Q (Stone, IAEA, INDC(NDS)-0833, 2021).", "Spin–orbit coupling is left out, which can move the gradients at and beside Sn. In our tests it moved some heavy elements' by next to nothing, and Bi's in Bi₂Se₃ by over half."], "caution": "Some of these results are doubtful; see the notes after them.", "structure": {"cell": {"a": 8.094, "b": 4.558, "c": 10.423}, "sites": [["Ba", "4c", 0.0132, 0.25, 0.1964], ["Al", "4c", 0.1316, 0.25, 0.561], ["Sn", "4c", 0.2836, 0.25, 0.9259]], "relaxed_in": "r²SCAN", "starting_structure": "a calculated one from the Alexandria database"}, "values": {"sites": {"Ba": {"Vzz_1e21_V_per_m2": 2.9, "asymmetry": 0.29, "isotope": "137Ba", "quadrupole_coupling_size_MHz": 16.6, "highest_NQR_line_MHz": 8.41}, "Al": {"Vzz_1e21_V_per_m2": 1.13, "asymmetry": 0.4, "Vzz_axis": "at 77° to its shortest bond (to Sn)", "isotope": "27Al", "quadrupole_coupling_size_MHz": 4.01, "highest_NQR_line_MHz": 1.17}, "Sn": {"Vzz_1e21_V_per_m2": 9.77, "asymmetry": 0.35}}}, "ground_state": {"method": "r²SCAN", "program": "dft", "energy_above_hull_meV_per_atom": 64, "magnetic_order": "none"}, "notes_on_the_results": {"notes": ["By Löwdin's projections, Al's p orbital along the axis of Vzz holds 0.67 electrons, and the two across it 0.67 each on average. These counts move charge from anions to cations, so they compare only between sites with like neighbours, and to about 0.03 electron. In our tests an imbalance of under 0.2 electron followed the gradient poorly.", "At Ba and Sn, a coarser mesh of k-points may change the gradient by up to a quarter, or by 0.04 × 10²¹ V/m² where it is small.", "The remaining notes are on the crystal's structure and ground state.", "Another structure of this formula, one from Alexandria in space group P6_3/mmc, lies 55 meV per atom below the crystal."]}, "run_times": {"this_property": ["r²SCAN single point with electric field gradients, 2 runs (12 atoms): 8 s (240 k-points) and 19 s (504 k-points) on 16 vCPUs (Intel Xeon).", "r²SCAN single point (12 atoms, 240 k-points): 13 s on 16 vCPUs (Intel Xeon).", "Together these used 11 vCPU-minutes."]}}